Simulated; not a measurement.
{"formula": "Ta3FeRu2", "space_group": "P4/mmm", "property": "relaxed structure and formation energy", "method": {"name": "r²SCAN", "program": "our DFT code", "known_error": "On magnetic metals in our tests, it missed measured formation enthalpies by 0.08 eV per atom and volumes by 2% on average. Its competing phases and elements may have used any of our builds. Put on one zero, their energies agreed within 0.13 meV per atom in nine of ten, but about one magnetic run in fifty ended in another state."}, "notes": ["A learned potential took the relaxation's first steps, and DFT finished it. No distortion of lower symmetry was looked for, except any that an order of spins or orbitals brings, so the crystal may be unstable against one.", "The values with spin–orbit coupling rest on a further run, with no atom moved and the spins started along c. All the others leave it out. In our tests on six compounds, our DFT code and VASP differed by 0.01 eV per atom on average in the coupling's effect on the formation energy.", "The hull is built from a list of measured and predicted phases of these elements, in the same method. Most of those were relaxed by a learned potential and then loosely by DFT, which in a few left the potential's cell as it was.", "In our tests the cohesive energies of 22 transition metals missed by 0.4 eV per atom on average, and a compound carries its elements' errors in proportion.", "The states at the Fermi level are averaged over about 0.1 eV.", "A label such as Ta1 counts that element's sites, in the structure's order.", "The formation energy is relative to bcc Ta, ferromagnetic bcc Fe and hcp Ru.", "Our list of phases has no other structure of this formula, so none was compared.", "r²SCAN puts the magnetic metals Cr, Fe and Co too low in energy beside many of their compounds, so one that has been made can seem unstable, most of all where that element is among its competing phases. In our tests, the formation energies of CoSb, Co₂P, Zr₂Co, HfCo₂, FeGe, FeSi and Cr₃Si lay about 0.1 to 0.2 eV per atom above measured ones, but those of Pt's alloys with Cr or Fe (CrPt₃, FePt, FePt₃ and Fe₃Pt) lay about as far below.", "r²SCAN can give a metal moments that are too large, or that the real one lacks, and can choose the wrong order."], "structure": {"cell": {"a": 3.1, "c": 9.572}, "sites": [["Ta", "1a", 0, 0, 0], ["Ta", "2g", 0, 0, 0.3428], ["Fe", "1d", 0.5, 0.5, 0.5], ["Ru", "2h", 0.5, 0.5, 0.1649]], "relaxed_in": "r²SCAN", "before_relaxation": {"source": "a calculated one from the Alexandria database", "space_group": "P4/mmm", "cell": {"a": 3.095, "c": 9.741}, "sites": [["Ta", "1a", 0, 0, 0], ["Ta", "2g", 0, 0, 0.3442], ["Fe", "1d", 0.5, 0.5, 0.5], ["Ru", "2h", 0.5, 0.5, 0.17]]}}, "values": {"formation_energy_eV_per_atom": -0.291, "energy_above_hull_meV_per_atom": 32, "cohesive_energy_eV_per_atom": 7.14, "band_gap_eV": 0.0, "states_at_fermi_level_per_eV_per_atom": 0.53, "unenhanced_sommerfeld_coefficient_mJ_per_K2_per_mol_of_atoms": 1.26, "density_g_per_cm3": 14.45, "volume_Å3_per_atom": 15.33, "magnetic_order": "antiferromagnetic", "kind_of_order_is_decided_in_this_method": true, "net_moment_μB_per_formula_unit": 0.0, "formation_energy_with_spin_orbit_eV_per_atom": -0.303, "band_gap_with_spin_orbit_eV": 0.0, "states_at_fermi_level_with_spin_orbit_per_eV_per_atom": 0.54, "dimensions_of_bonding": 3, "is_polar": false, "nearest_neighbours_Å": {"Ta–Fe": 2.66, "Ta–Ru": 2.7}, "neighbours": {"Ta1": "8 Ru at 2.70 Å and 6 Ta (4 at 3.10 and 2 at 3.28 Å)", "Ta2": "4 Fe at 2.66 Å, 4 Ru at 2.78 Å and 6 Ta (1 at 3.01, 4 at 3.10 and 1 at 3.28 Å)", "Fe": "8 Ta at 2.66 Å and 4 Fe at 3.10 Å", "Ru": "8 Ta (4 at 2.70 and 4 at 2.78 Å) and 5 Ru (4 at 3.10 and 1 at 3.16 Å)"}, "shortest_distances_of_other_pairs_Å": {"Fe–Ru": 3.21}, "lowest_mixture_of_other_formulas": [{"formula": "TaRu", "space_group": "P2/m", "share_of_atoms": 0.583, "formation_energy_eV_per_atom": -0.429, "structure_is_from": "our own calculations"}, {"formula": "TaFe2", "space_group": "P6_3/mmc", "share_of_atoms": 0.25, "formation_energy_eV_per_atom": -0.083, "structure_is_from": "the Materials Project"}, {"formula": "Ta3Ru", "space_group": "P4/mmm", "share_of_atoms": 0.167, "formation_energy_eV_per_atom": -0.313, "structure_is_from": "Alexandria"}], "energy_above_that_mixture_meV_per_atom": 32}, "run_times": {"relaxation_and_ground_state": ["The learned potential PET-OMat, first guess at the structure, which DFT may not use (6 atoms): 8 s on 4 vCPUs (Intel Xeon).", "Our DFT code, r²SCAN single point, 19 runs: from 11 s (6 atoms, 384 k-points, light settings) to 42 s (12 atoms, 162 k-points, spin-polarised, light settings) on 4 vCPUs (Intel Xeon), summing to 7.4 min.", "Our DFT code, r²SCAN single point, 8 runs (spin-polarised): from 11 s (12 atoms, 200 k-points, light settings) to 89 s (24 atoms, 256 k-points) on 16 vCPUs (Intel Xeon), summing to 4.2 min.", "Our DFT code, r²SCAN relaxation, 5 runs (spin-polarised): from 18 s (6 atoms, 392 k-points, 6 steps) to 1.7 min (24 atoms, 256 k-points, 4 steps) on 16 vCPUs (Intel Xeon), summing to 3.2 min.", "Our DFT code, r²SCAN single point with band energies (12 atoms, 512 k-points, bands at 147 k-points, spin-polarised): 38 s on 16 vCPUs (Intel Xeon).", "Our DFT code, r²SCAN single point with density of states (12 atoms, 98 k-points, 784-point k-mesh for the density of states, spin-polarised): 13 s on 16 vCPUs (Intel Xeon).", "Our DFT code, r²SCAN+SOC single point with density of states (12 atoms, 98 k-points, 784-point k-mesh for the density of states): 54 s on 16 vCPUs (Intel Xeon).", "Together these used 3.0 vCPU-hours."]}}